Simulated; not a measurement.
{"formula": "KEuSiS4", "space_group": "P2_1/m", "property": "Bader charges", "method": {"name": "r²SCAN, with Bader's analysis of the density", "program": "our DFT code", "known_error": "In our tests on over 100 crystals, our DFT code's and VASP's mean charges of an element differed by 0.01 e in the median, and by about 0.3 e at most, in perchlorates, where our DFT code's match a calculation with all the electrons."}, "notes": ["Sites are numbered by element in the order of the structure's list, and are given only where an element's atoms differ by 0.05 e or more.", "A Bader charge is not an oxidation state: in a salt it's usually smaller, and in an alloy it also counts how the atoms share the space.", "Our own script averages the atoms' charges, and gives any maximum of the density on a bond between two like atoms of a non-metal or metalloid to those atoms.", "Electrons between the atoms, as in an electride, count as an atom's unless the density has a maximum there.", "The remaining notes are on the crystal's structure and ground state.", "r²SCAN can make the volume of a compound of divalent Eu 5% too small. It also binds trivalent Eu too weakly, by about 0.6 eV for each Eu atom beyond its usual error, in our test against measurement.", "r²SCAN can choose the wrong magnetic order in a metal."], "caution": "The crystal's structure or ground state is in some doubt; see the notes after the results.", "structure": {"cell": {"a": 6.616, "b": 6.445, "c": 8.693, "beta": 107.23}, "sites": [["K", "2e", 0.2272, 0.25, 0.4363], ["Eu", "2e", 0.2641, 0.25, 0.9451], ["Si", "2e", 0.7223, 0.25, 0.8196], ["S", "2e", 0.9052, 0.25, 0.0653], ["S", "2e", 0.9107, 0.25, 0.6633], ["S", "4f", 0.5051, 0.5021, 0.7783]], "relaxed_in": "r²SCAN", "starting_structure": "a calculated one from the Open Quantum Materials Database"}, "values": {"mean_charges_e": {"K": 0.86, "Eu": 1.79, "Si": 2.71, "S": -1.34}, "charges_of_unlike_sites_e": {"S1": -1.37, "S2": -1.39, "S3": -1.3}, "mean_basin_volumes_Å3": {"K": 21.9, "Eu": 18.3, "Si": 5.4, "S": 32.7}}, "ground_state": {"method": "r²SCAN", "program": "our DFT code", "energy_above_hull_meV_per_atom": 11, "magnetic_order": "ferromagnetic", "kind_of_order_is_decided_in_this_method": false}, "notes_on_the_results": {"notes": ["The remaining notes are on the crystal's structure and ground state.", "The crystal lies 11 meV per atom above another structure of this formula, a measured one (COD 4319634) in space group P2_1.", "Its Eu has a moment of about 6 μB, which marks it as trivalent, or nearly so. The real trivalent ion has no moment in its ground state, since its orbital moment, which is left out here, cancels its spin. r²SCAN also puts its one empty majority-spin 4f level at or just above the Fermi level, which closes any real gap or makes it far too narrow.", "The magnetic order is undecided, since the lowest states are too close to rank with confidence.", "r²SCAN puts europium's filled 4f states too high, which often closes a gap, and then makes its magnetic order unreliable. In that functional the crystal's electrons nearly fill whole bands, so the real one may well be a semiconductor."]}, "run_times": {"this_property": ["Our DFT code, r²SCAN single point with Bader charges (14 atoms, 240 k-points, spin-polarised): 83 s on 16 vCPUs (AMD EPYC)."]}}